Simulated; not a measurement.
{"formula": "ScAlTe3", "space_group": "Ama2", "property": "phonon spectrum", "method": {"name": "harmonic phonons by finite displacements in r²SCAN+rVV10", "program": "Our DFT code for the forces and phonopy 4.13 for the interpolation, with our own scripts for the force constants and sums", "known_error": "In our tests of r²SCAN, 11 of 136 crystals with a measured structure had an imaginary mode, and in 7 crystals whose lowest mode was at 20i to 73i cm⁻¹, VASP's lay within 9 cm⁻¹ of it."}, "notes": ["The force constants are from frozen waves at 6 distinct wavevectors, on a superlattice that is at least 8 Å across.", "The LO–TO splitting is from Born charges and ε∞ found by perturbation theory in our DFT code with r²SCAN.", "The optical frequencies at Γ are without the shift of the longitudinal modes.", "The zone's boundary is listed only where a wave doubles the cell.", "The dispersion's lines are in the reciprocal axes of the conventional cell, and run from Γ up to the wave that doubles the primitive cell. A point with * is interpolated, which is least sure for the lowest branches, and can make a real mode imaginary. At ζ = 0 the longitudinal modes have their shift for that direction. On a superlattice under 10 Å across, a low mode with * can be off by half or more, as one was in our test of HfVGe.", "A negative frequency is an imaginary one.", "Wavevectors q are in the reciprocal axes of the conventional cell. After ≡ comes the shortest equivalent one.", "The values leave out spin–orbit coupling.", "The remaining notes are on the crystal's structure and ground state.", "Without spin–orbit coupling, a narrow gap in r²SCAN+rVV10 of a compound of Sb, Te, Hg or Tl can be too wide as well as too narrow.", "With spin–orbit coupling a gap in r²SCAN+rVV10 is usually too narrow, so it needn't be nearer the real one than the gap without."], "caution": "Some of these results are doubtful; see the notes after them.", "values": {"has_imaginary_modes": true, "most_imaginary_frequency_cm-1": -10, "most_imaginary_at": "q = (0, 0, 1) ≡ (0, 1, 0)", "highest_frequency_cm-1": 361, "optical_frequencies_at_gamma_cm-1": [36, 39, 55, 57, 63, 65, 67, 78, 87, 88, 88, 114, 132, 134, 136, 176, 177, 189, 206, 228, 228, 267, 268, 304, 314, 342, 347], "highest_longitudinal_frequency_at_gamma_cm-1": 361, "frequencies_at_zone_boundary_cm-1": {"q = (0, 0, 1) ≡ (0, 1, 0)": [-10, 17, 21, 32, 41, 48, 57, 62, 67, 69, 81, 83, 87, 88, 114, 131, 135, 137, 176, 177, 188, 212, 227, 230, 267, 268, 314, 314, 341, 349], "q = (0, 1/2, 1/2)": [38, 39, 41, 41, 47, 55, 58, 62, 65, 66, 89, 89, 92, 94, 106, 107, 144, 145, 178, 178, 193, 195, 235, 239, 264, 265, 308, 310, 354, 360], "q = (1/2, 1/2, 1/2)": [47, 47, 58, 58, 66, 69, 72, 72, 79, 82, 97, 97, 107, 107, 122, 122, 141, 142, 175, 175, 191, 191, 219, 219, 272, 272, 313, 314, 342, 342], "q = (1/2, 0, 0)": [50, 50, 65, 65, 72, 72, 77, 77, 86, 86, 92, 92, 107, 107, 117, 117, 142, 142, 177, 177, 190, 190, 224, 224, 281, 281, 305, 305, 332, 332], "q = (1/2, 0, 1) ≡ (1/2, 1, 0)": [50, 50, 62, 62, 74, 74, 77, 77, 88, 88, 91, 91, 107, 107, 118, 118, 142, 142, 177, 177, 189, 189, 224, 224, 282, 282, 305, 305, 332, 332]}, "dispersion_cm-1": {"(ζ, 0, 0)": {"ζ = 0": [0, 0, 0, 36, 39, 55, 57, 64, 65, 67, 78, 87, 88, 88, 114, 132, 134, 136, 176, 189, 206, 211, 228, 228, 268, 292, 304, 314, 342, 347], "ζ = 1/4*": [36, 39, 47, 49, 57, 63, 67, 73, 78, 82, 93, 93, 98, 101, 111, 126, 132, 135, 182, 191, 202, 208, 217, 223, 289, 292, 297, 299, 336, 339], "ζ = 1/2": [50, 50, 65, 65, 72, 72, 77, 77, 86, 86, 92, 92, 107, 107, 117, 117, 142, 142, 177, 177, 190, 190, 224, 224, 281, 281, 305, 305, 332, 332]}, "(0, ζ, 0)": {"ζ = 0": [0, 0, 0, 36, 39, 55, 57, 63, 65, 67, 78, 87, 88, 88, 114, 132, 134, 136, 176, 177, 189, 211, 228, 230, 267, 268, 314, 314, 342, 347], "ζ = 1/2*": [-7, 11, 14, 35, 40, 52, 57, 62, 66, 68, 79, 86, 87, 88, 114, 131, 135, 136, 176, 177, 188, 212, 228, 230, 267, 268, 314, 314, 341, 348], "ζ = 1": [-10, 17, 21, 32, 41, 48, 57, 62, 67, 69, 81, 83, 87, 88, 114, 131, 135, 137, 176, 177, 188, 212, 227, 230, 267, 268, 314, 314, 341, 349]}, "(0, 0, ζ)": {"ζ = 0": [0, 0, 0, 36, 39, 55, 57, 63, 65, 67, 78, 87, 88, 89, 114, 133, 134, 136, 176, 177, 206, 206, 228, 245, 267, 268, 304, 314, 347, 361], "ζ = 1/2*": [38, 39, 40, 41, 47, 55, 58, 62, 65, 66, 89, 89, 92, 94, 105, 107, 143, 145, 178, 178, 194, 194, 235, 238, 265, 265, 308, 310, 354, 360], "ζ = 1": [-10, 17, 21, 32, 41, 48, 57, 62, 67, 69, 81, 83, 87, 88, 114, 131, 135, 137, 176, 177, 188, 212, 227, 230, 267, 268, 314, 314, 341, 349]}}, "density_of_states": {"bin_width_cm-1": 20, "percent_of_modes": [1, 3, 13, 14, 13, 8, 6, 3, 2, 9, 5, 4, 0, 3, 5, 5, 2, 5, 0], "percent_imaginary": "<0.1"}, "mean_frequency_cm-1": null, "zero_point_energy_meV_per_atom": null, "vibrational_entropy_J_per_K_mol_atoms": null, "isochoric_heat_capacity_J_per_K_mol_atoms": null}, "structure": {"cell": {"a": 4.152, "b": 23.335, "c": 6.892}, "sites": [["Sc", "4b", 0.25, 0.1709, 0], ["Al", "4b", 0.25, 0.3725, 0.0813], ["Te", "4b", 0.25, 0.0732, 0.7312], ["Te", "4b", 0.25, 0.2722, 0.2595], ["Te", "4b", 0.25, 0.3878, 0.7106]], "relaxed_in": "r²SCAN+rVV10", "starting_structure": "a calculated one from the Alexandria database"}, "ground_state": {"method": "r²SCAN+rVV10", "program": "our DFT code", "energy_above_hull_meV_per_atom": 18, "magnetic_order": "none"}, "notes_on_the_results": {"notes": ["There are imaginary modes at 1 of the 6 wavevectors that were calculated. The lowest calculated mode is 10i cm⁻¹ at the zone-boundary point q = (0, 0, 1) ≡ (0, 1, 0). It has 84% of its kinetic energy on Te, and moves the atoms mostly along c. So the crystal would probably distort at 0 K, unless zero-point motion prevents it. Heat can make such a structure stable, which harmonic phonons can't show.", "The sums over the modes don't count as values, since they need every mode to be real. With every imaginary mode taken as a real one of the same size, the sums over the zone give a mean frequency of 151 cm⁻¹, a zero-point energy of 28.1 meV per atom, and at 298 K an entropy of 39.0 and a heat capacity of 23.5 J/(K·mol of atoms). The lowest gap in the spectrum runs from 145 to 175 cm⁻¹."]}, "run_times": {"this_property": ["Our DFT code, r²SCAN+rVV10 single point (10 atoms, 192 k-points): 38 s on 4 vCPUs (AMD EPYC).", "Our DFT code, r²SCAN+rVV10 single point, 81 runs: from 18 s (10 atoms, 192 k-points) to 75 s (20 atoms, 96 k-points) on 16 vCPUs (AMD EPYC), summing to 63 min.", "Our DFT code, r²SCAN DFPT permittivity and Born charges with their ground state (10 atoms, 80 k-points, 308-point k-mesh for the density and further k-points of its own for the field's response): 2.1 min on 16 vCPUs (AMD EPYC).", "phonopy, phonon spectrum and thermal properties from given force constants (10 atoms): 3 s on 4 vCPUs (AMD EPYC).", "phonopy, phonon density of states from given force constants (10 atoms): 2 s on 4 vCPUs (AMD EPYC).", "phonopy, phonon dispersion from given force constants (10 atoms): 2 s on 4 vCPUs (AMD EPYC).", "Together these used 17 vCPU-hours."]}}